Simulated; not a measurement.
{"formula": "CoRhGe2", "space_group": "Pmc2_1", "property": "altermagnetism and spin splitting", "method": {"name": "r²SCAN", "program": "dft", "known_error": "Its classing of a given order agreed with a second analysis for all 137 antiferromagnets in our tests, so it is as sure as the calculated order and structure."}, "notes": ["In the calculated order, spins are opposed in all of the Co–Co pairs at 2.86 Å and in none at 3.16 Å. The real crystal's pattern can be another.", "The remaining notes are on the crystal's structure and ground state.", "r²SCAN puts the magnetic metals Cr, Fe and Co too low in energy beside many of their compounds, so one that has been made can seem unstable, most of all where that element is among its competing phases.", "r²SCAN can give a metal moments that are too large, or that the real one lacks, and can choose the wrong order."], "structure": {"cell": {"a": 3.159, "b": 6.344, "c": 5.602}, "sites": [["Co", "2a", 0, 0.0449, 0], ["Rh", "2b", 0.5, 0.4452, 0.0042], ["Ge", "2a", 0, 0.3009, 0.3118], ["Ge", "2b", 0.5, 0.1759, 0.6971]], "relaxed_in": "r²SCAN", "starting_structure": "a calculated one from the Open Quantum Materials Database"}, "values": {"is_altermagnet": false, "largest_spin_moment_within_a_sphere_μB": 0.96, "best_other_order_less_best_altermagnet_meV_per_magnetic_atom": -5.4}, "ground_state": {"method": "r²SCAN", "program": "dft", "energy_above_hull_meV_per_atom": 25, "magnetic_order": "antiferromagnetic"}, "notes_on_the_results": {"notes": ["It isn't an altermagnet, since a translation takes one spin's atoms to the other's, which makes the two spins' bands the same at every k-point. Of the orders that were searched, the best altermagnet lies 5.4 meV per Co higher. That compares the best order of each sort on the structure and k-points of the search's rougher runs, and so leaves out what each gains by relaxing. The two oppose about the same shares of the near pairs of spins, so a list of orders by those shares may show them as one."]}}